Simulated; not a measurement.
{"formula": "Zr3Ta3FeGa2", "space_group": "P-62m", "property": "plasma frequency and Fermi velocity", "method": {"name": "r²SCAN", "program": "The DFT code and BoltzTraP2 26.3.1", "known_error": "In our tests on 28 metals, its plasma frequencies missed the measured ones by 13% in the median and were mostly too high, most of all in the magnets Fe and FeSn, at 1.7 and 2.6 times the measured."}, "notes": ["BoltzTraP2 interpolated the bands from 285 irreducible k-points. The sums over the Fermi surface are at 300 K, without spin–orbit coupling. The plasma frequency is Drude's, unscreened. All electrons are taken to have one mean free path λ, which isn't calculated. Correlations that make electrons heavier are left out.", "The remaining notes are on the crystal's structure and ground state.", "r²SCAN puts the magnetic metals Cr, Fe and Co too low in energy beside many of their compounds, so one that has been made can seem unstable, most of all where that element is among its competing phases."], "structure": {"cell": {"a": 7.544, "c": 3.311}, "sites": [["Zr", "3f", 0.405, 0, 0], ["Ta", "3g", 0.7563, 0, 0.5], ["Fe", "1a", 0, 0, 0], ["Ga", "2d", "1/3", "2/3", 0.5]], "relaxed_in": "r²SCAN", "starting_structure": "a calculated one from the Open Quantum Materials Database"}, "values": {"plasma_frequency_eV": 4.02, "rms_fermi_velocity_1e5_m_per_s": 4.11, "resistivity_times_mean_free_path_1e-16_ohm_m2": 13.0, "lowest_plasma_frequency_eV": 2.13, "highest_plasma_frequency_eV": 6.28, "resistivity_times_mean_free_path_along_best_axis_1e-16_ohm_m2": 5.6, "resistivity_times_mean_free_path_along_worst_axis_1e-16_ohm_m2": 38.8}, "ground_state": {"method": "r²SCAN", "program": "dft", "energy_above_hull_meV_per_atom": 70, "magnetic_order": "none"}, "notes_on_the_results": {"notes": ["The plasma frequency is 2.13 eV in the ab plane and 6.28 along c, with a root mean square of 4.02. On their own k-mesh, these sums have 0.66 states per eV and atom at the Fermi level.", "The resistivity times λ is 38.8 × 10⁻¹⁶ Ω m² in the ab plane and 5.60 along c, with a harmonic mean of 13.0."]}, "run_times": {"this_property": ["r²SCAN single point with band energies, 2 runs (9 atoms, 324 k-points): 31 s (bands at 56 k-points) and 47 s (bands at 132 k-points) on 4 vCPUs (Intel Xeon).", "r²SCAN single point with band energies, 3 runs (9 atoms, 324 k-points): from 18 s (bands at 285 k-points) to 23 s (bands at 320 k-points) on 16 vCPUs (AMD EPYC), summing to 63 s.", "BoltzTraP2, band interpolation and Boltzmann transport, 3 runs (9 atoms, 10 bands): from 5 s (56 irreducible k-points) to 6 s (285 irreducible k-points) on 4 vCPUs (AMD EPYC), summing to 16 s.", "Together these used 23 vCPU-minutes."]}}